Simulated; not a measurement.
{"material": "amorphous BeTiO₃ on GaN", "family": "amorphous insulators on GaN and silicon carbide", "design": {"channel": "GaN", "host": "Ti", "guest": "Be", "share": 0.5, "nitrogen": 0}, "what": "one cell of amorphous BeTiO₃", "formula": "Be24Ti24O72", "method": "Quenched from the melt with the learned potential PET-MAD, which also gave the vibrations, and relaxed with its cell in r²SCAN (our DFT code). The gap with vibrations is from one snapshot, so its difference from the gap at rest is noisy. A gap is at Γ. It passes over one filled level for every 20 anions, and up to as many empty ones that are spread over fewer than ten atoms. The optical permittivity is from r²SCAN in VASP.", "check_against_measurements": {"summary": "Barriers for holes were compared with 18 photoemission values from three groups, mostly of simple oxides on GaN. A change of insulator within one group's values was 0.63 eV off, against 1.03 eV for predicting no change, but among the metal oxides alone it was hardly better than predicting no change. Barriers for electrons failed the same check (1.6 eV off, no better than no change), and oxynitrides, the interface's own dipole and the other properties are unchecked.", "properties": {"barrier for holes": {"bar": "missed, with an error in a change of 0.63 eV, where 0.5 was allowed and predicting no change gives 1.03", "least_change_taken_as_resolved": "0.65 eV"}}, "failed": {"barrier for electrons": "an error in a change of 1.63 eV, against a bar of 0.50 and 1.60 for predicting no change"}}, "known_limit": "Against 12 measured cases on GaN and SiC, ten of this method's conduction edges were within about 0.8 eV, as often high as low. MgO's was about 3 eV too low, and that of an oxide of Al and Ti 1.5 eV too high. So a change in the barrier for electrons between insulators was no better than predicting none.", "caveats": ["By our own rule, a cell is partly crystallised if its cations' strongest Bragg peak is over half a perfect crystal's. Glassy ones have 0.15 to 0.4 of it, and some lie between.", "The hybrid's gaps of these glasses can miss those of real films by about 2 eV either way. Silica's is 9.9 eV against a measured 8.9 (Afanas'ev and Stesmans, 2000), and MgO's barriers on GaN are 2.3 eV for holes and 0.1 for electrons, against a measured 1.2 and 2.8 (Supardan and colleagues, 2019)."], "quench_ps": 15.0, "partly_crystallised": false, "density_g_cm3": 2.877, "optical_permittivity_zz": 3.72, "gap_ev": {"r2scan": 3.414, "hse06": 4.689, "dielectric_dependent_pbe0": 5.649, "dielectric_dependent_pbe0_with_vibrations": 5.487}, "cations": {"Be": {"anions_around": 3.5, "median_bond_angstrom": 1.59}, "Ti": {"anions_around": 4.958, "median_bond_angstrom": 1.898}}, "largest_force_left_ev_angstrom": 0.014, "structure_from_learned_potential": {"lattice_angstrom": [[11.337, 0.0, 0.0], [0.0, 11.337, 0.0], [0.0, 0.0, 11.337]], "sites_fractional": [["Be", 0.9493, 0.7247, 0.5803], ["O", 0.5063, 0.1358, 0.7917], ["Be", 0.2505, 0.12, 0.8827], ["O", 0.9829, 0.4416, 0.6373], ["O", 0.5022, 0.9072, 0.2043], ["O", 0.8091, 0.6528, 0.9829], ["O", 0.0704, 0.6596, 0.6116], ["Be", 0.6974, 0.5024, 0.8193], ["O", 0.4569, 0.5337, 0.6543], ["Be", 0.3115, 0.3444, 0.9185], ["O", 0.0019, 0.2241, 0.9854], ["Ti", 0.5565, 0.6068, 0.1917], ["O", 0.4857, 0.2853, 0.6058], ["O", 0.3434, 0.3363, 0.1501], ["Ti", 0.406, 0.1954, 0.1188], ["O", 0.2933, 0.121, 0.6325], ["O", 0.6049, 0.4539, 0.1961], ["O", 0.6665, 0.4705, 0.96], ["O", 0.9095, 0.8288, 0.656], ["O", 0.1205, 0.5976, 0.8415], ["O", 0.4627, 0.838, 0.8106], ["O", 0.7942, 0.3165, 0.1144], ["O", 0.1558, 0.4395, 0.5213], ["O", 0.427, 0.3595, 0.8424], ["O", 0.6153, 0.6237, 0.8239], ["Be", 0.3862, 0.9049, 0.9189], ["Ti", 0.2784, 0.489, 0.1241], ["O", 0.4991, 0.7317, 0.5887], ["Be", 0.4497, 0.8629, 0.5544], ["Be", 0.5795, 0.9204, 0.0839], ["Ti", 0.8539, 0.9675, 0.7002], ["Ti", 0.7901, 0.7612, 0.1071], ["Ti", 0.0704, 0.7041, 0.2048], ["O", 0.0984, 0.817, 0.9522], ["O", 0.2958, 0.8446, 0.5535], ["O", 0.8336, 0.5123, 0.8048], ["Ti", 0.7628, 0.1673, 0.4619], ["Ti", 0.4469, 0.1222, 0.6324], ["O", 0.9531, 0.0289, 0.8122], ["O", 0.1103, 0.7425, 0.3595], ["O", 0.3578, 0.6408, 0.8562], ["Be", 0.075, 0.527, 0.5899], ["Be", 0.0983, 0.2659, 0.2625], ["O", 0.3169, 0.6093, 0.4561], ["Ti", 0.8787, 0.3207, 0.2567], ["O", 0.21, 0.5018, 0.269], ["O", 0.8379, 0.1799, 0.3233], ["O", 0.6699, 0.3946, 0.7312], ["Ti", 0.0188, 0.3136, 0.5278], ["O", 0.3347, 0.8153, 0.0145], ["Be", 0.1166, 0.6818, 0.7355], ["O", 0.2133, 0.0308, 0.3693], ["O", 0.159, 0.8941, 0.1754], ["O", 0.1064, 0.1832, 0.5609], ["Be", 0.2128, 0.8711, 0.6575], ["Be", 0.9966, 0.1731, 0.8551], ["Ti", 0.8358, 0.6021, 0.3482], ["Ti", 0.4777, 0.6799, 0.7609], ["Be", 0.885, 0.5485, 0.9255], ["Be", 0.1049, 0.4927, 0.9265], ["O", 0.1734, 0.6375, 0.0823], ["O", 0.4757, 0.8989, 0.4224], ["Ti", 0.2205, 0.7047, 0.9293], ["Be", 0.0506, 0.1316, 0.0689], ["Be", 0.1533, 0.109, 0.676], ["O", 0.8167, 0.0635, 0.5763], ["O", 0.0656, 0.0135, 0.0062], ["O", 0.3308, 0.2075, 0.9481], ["O", 0.2293, 0.2768, 0.36], ["O", 0.4286, 0.4143, 0.4269], ["O", 0.9638, 0.5977, 0.2484], ["O", 0.8513, 0.2925, 0.5507], ["O", 0.6383, 0.2878, 0.4397], ["O", 0.6079, 0.6877, 0.0656], ["O", 0.2224, 0.4311, 0.9694], ["O", 0.5399, 0.2457, 0.0148], ["O", 0.0167, 0.3483, 0.1731], ["O", 0.4299, 0.1477, 0.4517], ["Ti", 0.6477, 0.3617, 0.0716], ["Ti", 0.5621, 0.973, 0.8085], ["O", 0.3119, 0.0563, 0.1549], ["Ti", 0.5194, 0.039, 0.3438], ["Ti", 0.1096, 0.9513, 0.8475], ["Ti", 0.2703, 0.4429, 0.4046], ["O", 0.7136, 0.8927, 0.0852], ["O", 0.0124, 0.3094, 0.3732], ["Ti", 0.3227, 0.8913, 0.1531], ["Ti", 0.2487, 0.1487, 0.4566], ["O", 0.7401, 0.6868, 0.2485], ["O", 0.957, 0.8035, 0.1338], ["O", 0.1291, 0.9729, 0.6764], ["O", 0.9109, 0.2617, 0.7838], ["O", 0.6557, 0.0523, 0.4067], ["O", 0.8795, 0.6683, 0.4781], ["O", 0.2782, 0.9884, 0.8768], ["O", 0.5126, 0.1577, 0.2285], ["O", 0.3316, 0.7906, 0.2858], ["Be", 0.6866, 0.4129, 0.4228], ["Be", 0.668, 0.6212, 0.9606], ["O", 0.6379, 0.5284, 0.4755], ["O", 0.5105, 0.9702, 0.972], ["Ti", 0.2532, 0.7535, 0.4235], ["O", 0.1375, 0.1496, 0.8112], ["Be", 0.4677, 0.2273, 0.8941], ["O", 0.7112, 0.9475, 0.7858], ["Be", 0.1768, 0.0385, 0.2316], ["Be", 0.9815, 0.3454, 0.0384], ["Ti", 0.8483, 0.3744, 0.7082], ["Be", 0.4729, 0.8125, 0.3155], ["O", 0.8023, 0.4375, 0.3475], ["O", 0.4088, 0.5727, 0.1305], ["O", 0.0961, 0.1426, 0.1981], ["O", 0.5022, 0.972, 0.6376], ["O", 0.9828, 0.4675, 0.9747], ["Be", 0.0618, 0.8922, 0.0672], ["Ti", 0.5112, 0.3978, 0.7124], ["O", 0.1924, 0.7906, 0.7668], ["Ti", 0.4963, 0.5958, 0.4898], ["Be", 0.4995, 0.2938, 0.4622], ["O", 0.5189, 0.6791, 0.3362]]}, "structure_after_r2scan": {"lattice_angstrom": [[11.339, 0.21, -0.035], [0.21, 11.275, -0.129], [-0.035, -0.129, 11.368]], "sites_fractional": [["Be", 0.9468, 0.7243, 0.5786], ["O", 0.5065, 0.1343, 0.7918], ["Be", 0.2497, 0.1216, 0.8801], ["O", 0.9829, 0.4411, 0.6394], ["O", 0.5, 0.9, 0.2053], ["O", 0.803, 0.6545, 0.9877], ["O", 0.0669, 0.6585, 0.614], ["Be", 0.6957, 0.5007, 0.8234], ["O", 0.4544, 0.5307, 0.654], ["Be", 0.3097, 0.3443, 0.9173], ["O", 0.0057, 0.2308, 0.9837], ["Ti", 0.5506, 0.6039, 0.1899], ["O", 0.4937, 0.2811, 0.607], ["O", 0.3405, 0.3327, 0.1504], ["Ti", 0.4069, 0.1905, 0.1152], ["O", 0.2968, 0.1218, 0.6303], ["O", 0.6038, 0.4497, 0.1955], ["O", 0.6685, 0.47, 0.9627], ["O", 0.9062, 0.832, 0.6539], ["O", 0.1189, 0.5998, 0.8409], ["O", 0.4605, 0.8372, 0.8103], ["O", 0.7899, 0.304, 0.1172], ["O", 0.1575, 0.4385, 0.5239], ["O", 0.4245, 0.3593, 0.8434], ["O", 0.6124, 0.6228, 0.8277], ["Be", 0.3855, 0.904, 0.9199], ["Ti", 0.2734, 0.4871, 0.1269], ["O", 0.5005, 0.7277, 0.5903], ["Be", 0.4535, 0.8602, 0.5545], ["Be", 0.5756, 0.9127, 0.0853], ["Ti", 0.8493, 0.9706, 0.705], ["Ti", 0.797, 0.7642, 0.1129], ["Ti", 0.073, 0.7133, 0.2046], ["O", 0.0977, 0.8196, 0.9488], ["O", 0.2998, 0.846, 0.5542], ["O", 0.8304, 0.5149, 0.805], ["Ti", 0.764, 0.1645, 0.4602], ["Ti", 0.451, 0.1195, 0.6301], ["O", 0.9542, 0.0313, 0.8121], ["O", 0.1093, 0.7508, 0.3606], ["O", 0.357, 0.6386, 0.8536], ["Be", 0.074, 0.525, 0.5945], ["Be", 0.1006, 0.272, 0.2635], ["O", 0.315, 0.6102, 0.4557], ["Ti", 0.8794, 0.3138, 0.2544], ["O", 0.2062, 0.503, 0.2716], ["O", 0.8466, 0.1748, 0.3278], ["O", 0.6698, 0.3925, 0.7344], ["Ti", 0.0187, 0.3143, 0.5264], ["O", 0.3341, 0.8147, 0.0129], ["Be", 0.1149, 0.6836, 0.7364], ["O", 0.22, 0.0312, 0.3646], ["O", 0.158, 0.8964, 0.1748], ["O", 0.108, 0.1812, 0.5569], ["Be", 0.2174, 0.8702, 0.659], ["Be", 0.9991, 0.179, 0.8536], ["Ti", 0.8415, 0.6024, 0.3411], ["Ti", 0.4765, 0.6786, 0.759], ["Be", 0.8809, 0.5513, 0.9258], ["Be", 0.1029, 0.4974, 0.925], ["O", 0.1736, 0.6418, 0.0832], ["O", 0.4805, 0.8966, 0.4242], ["Ti", 0.2223, 0.7035, 0.9285], ["Be", 0.0518, 0.1375, 0.0678], ["Be", 0.1561, 0.1094, 0.6732], ["O", 0.8078, 0.0688, 0.5856], ["O", 0.0679, 0.0182, 0.005], ["O", 0.3304, 0.2077, 0.9454], ["O", 0.2313, 0.2772, 0.3592], ["O", 0.4285, 0.4113, 0.4301], ["O", 0.9672, 0.6063, 0.2417], ["O", 0.8529, 0.2954, 0.5466], ["O", 0.6411, 0.2859, 0.4357], ["O", 0.5937, 0.6883, 0.0678], ["O", 0.2192, 0.4324, 0.97], ["O", 0.5387, 0.2439, 0.0144], ["O", 0.0145, 0.3551, 0.1739], ["O", 0.4343, 0.1458, 0.4517], ["Ti", 0.6473, 0.3578, 0.069], ["Ti", 0.5597, 0.9711, 0.8124], ["O", 0.3099, 0.0546, 0.1496], ["Ti", 0.5235, 0.0333, 0.3427], ["Ti", 0.1103, 0.953, 0.8462], ["Ti", 0.2694, 0.4455, 0.4073], ["O", 0.7108, 0.8916, 0.0882], ["O", 0.0128, 0.3134, 0.3718], ["Ti", 0.3233, 0.8906, 0.1533], ["Ti", 0.2525, 0.1499, 0.4544], ["O", 0.741, 0.6897, 0.2479], ["O", 0.9586, 0.8131, 0.131], ["O", 0.1322, 0.9742, 0.6762], ["O", 0.9089, 0.2627, 0.7817], ["O", 0.6632, 0.047, 0.3986], ["O", 0.8796, 0.6657, 0.4755], ["O", 0.2778, 0.9885, 0.8759], ["O", 0.5108, 0.1488, 0.2264], ["O", 0.332, 0.7911, 0.2873], ["Be", 0.6919, 0.41, 0.4211], ["Be", 0.6626, 0.6229, 0.9661], ["O", 0.6366, 0.52, 0.483], ["O", 0.5064, 0.9685, 0.9757], ["Ti", 0.2535, 0.7577, 0.4226], ["O", 0.1376, 0.1545, 0.8074], ["Be", 0.4667, 0.227, 0.8938], ["O", 0.7106, 0.9475, 0.7941], ["Be", 0.1765, 0.0409, 0.2291], ["Be", 0.9894, 0.3534, 0.0385], ["Ti", 0.8468, 0.3763, 0.7059], ["Be", 0.4725, 0.8088, 0.3177], ["O", 0.8013, 0.4387, 0.3409], ["O", 0.4032, 0.5675, 0.1332], ["O", 0.0954, 0.1479, 0.1976], ["O", 0.5065, 0.9675, 0.6394], ["O", 0.9829, 0.4736, 0.9749], ["Be", 0.0631, 0.8972, 0.0646], ["Ti", 0.5108, 0.3959, 0.7156], ["O", 0.1934, 0.7893, 0.765], ["Ti", 0.4955, 0.5903, 0.4904], ["Be", 0.5034, 0.2928, 0.4641], ["O", 0.5177, 0.6733, 0.3383]]}, "run_times": ["r²SCAN and HSE06 on the channel's crystal in our DFT code (4 atoms): 11 s on 16 vCPUs (Intel Xeon).", "melt, quench and vibrations of the glass with PET-MAD, 6 runs (120 atoms): 2,001 to 2,997 s each on 4 vCPUs (AMD EPYC, Intel Xeon).", "r²SCAN relaxation of the glass in our DFT code, 6 runs (120 atoms): 255 to 1,014 s each on 16 vCPUs (AMD EPYC, Intel Xeon).", "levels of the glass in our DFT code, once with HSE06 and twice with dielectric-dependent PBE0, 6 runs (120 atoms): 254 to 688 s each on 16 vCPUs (AMD EPYC, Intel Xeon).", "melt and quench of the insulator on the channel with PET-MAD, 10 runs (302 atoms): 736 to 1,907 s each on 16 vCPUs (AMD EPYC, Intel Xeon).", "r²SCAN relaxation of the stack in our DFT code, 10 runs (392 atoms): 367 to 690 s each on 16 vCPUs (AMD EPYC, Intel Xeon)."]}